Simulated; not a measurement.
{"formula": "Li2ReCl6", "space_group": "R-3", "property": "relaxed structure and formation energy", "method": {"name": "r²SCAN+rVV10", "program": "dft", "known_error": "On layered crystals in our tests, it missed measured formation enthalpies by 0.08 eV per atom and volumes by 1.9% on average. Its competing phases and elements may have used any of our builds. Put on one zero, their energies agreed within 0.13 meV per atom in nine of ten, but about one magnetic run in fifty ended in another state."}, "notes": ["A learned potential took the relaxation's first steps, and DFT finished it. No distortion of lower symmetry was looked for, except any that an order of spins or orbitals brings, so the crystal may be unstable against one.", "The values with spin–orbit coupling rest on a further run, with no atom moved and the spins started along c. All the others leave it out.", "The hull is built from a list of measured and predicted phases of these elements, in the same method. Most of those were relaxed by a learned potential and then loosely by DFT, which in a few left the potential's cell as it was.", "In our tests the cohesive energies of 22 transition metals missed by 0.4 eV per atom on average, and a compound carries its elements' errors in proportion.", "The formation energy is relative to bcc Li, hcp Re and Cl₂ molecules.", "Its gap is called direct or indirect in the zone of the magnetic cell, which is twice as large as the crystal's primitive cell and folds its bands.", "Without a U, the gap in r²SCAN+rVV10 of a compound with moments on an open d shell can be several times too narrow.", "With spin–orbit coupling a gap in r²SCAN+rVV10 is usually too narrow, so it needn't be nearer the real one than the gap without.", "The magnetic orders were compared without spin–orbit coupling, which is strong on Re, and can change which is lowest.", "r²SCAN+rVV10 can choose the wrong magnetic order, or give one to a crystal that really has none."], "structure": {"cell": {"a": 6.192, "c": 17.248}, "sites": [["Li", "6c", 0, 0, 0.3322], ["Re", "3a", 0, 0, 0], ["Cl", "18f", 0.003, 0.3147, 0.0787]], "relaxed_in": "r²SCAN+rVV10", "before_relaxation": {"source": "a calculated one, made by putting other elements into a structure from the Materials Project or the Crystallography Open Database and relaxing it with the learned potential PET-OMat", "space_group": "R-3", "cell": {"a": 6.323, "c": 19.153}, "sites": [["Li", "6c", 0, 0, 0.3328], ["Re", "3a", 0, 0, 0], ["Cl", "18f", 0.0006, 0.31, 0.0707]]}}, "values": {"formation_energy_eV_per_atom": -1.484, "energy_above_hull_meV_per_atom": 0, "cohesive_energy_eV_per_atom": 3.61, "band_gap_eV": 1.91, "gap_is_direct": false, "least_direct_gap_eV": 1.96, "density_g_per_cm3": 3.59, "volume_Å3_per_atom": 21.21, "magnetic_order": "antiferromagnetic", "kind_of_order_is_decided_in_this_method": true, "net_moment_μB_per_formula_unit": 0.0, "formation_energy_with_spin_orbit_eV_per_atom": -1.477, "band_gap_with_spin_orbit_eV": 1.73, "dimensions_of_bonding": 2, "is_polar": false, "nearest_neighbours_Å": {"Re–Cl": 2.37, "Li–Cl": 2.52}, "neighbours": {"Li": "6 Cl (3 at 2.52 and 3 at 2.53 Å) [LiCl₆ octahedron, angles 83 to 95°]", "Re": "6 Cl at 2.37 Å [ReCl₆ octahedron]", "Cl": "1 Re at 2.37 Å and 2 Li at 2.52 and 2.53 Å"}, "shortest_distances_of_other_pairs_Å": {"Li–Re": 3.57, "Li–Li": 3.58}, "lowest_mixture_of_other_formulas": [{"formula": "ReCl4", "space_group": "P2/c", "share_of_atoms": 0.556, "formation_energy_eV_per_atom": -0.897, "structure_is_from": "the Materials Project"}, {"formula": "LiCl", "space_group": "Fm-3m", "share_of_atoms": 0.444, "formation_energy_eV_per_atom": -2.126, "structure_is_from": "the Materials Project"}], "energy_above_that_mixture_meV_per_atom": -41}, "notes_on_the_results": {"notes": ["Through its 6 Cl, Li shares edges with 3 Li and 3 Re. Through its 6 Cl, Re shares edges with 6 Li.", "The strongest bonds, judged by their lengths, form layers, and the shortest contact between those is Cl–Cl at 3.62 Å.", "Another structure of this formula, one built by analogy with a form of K₂ReCl₆, in space group Fm-3m, lies 229 meV per atom above the crystal."]}, "run_times": {"relaxation_and_ground_state": ["r²SCAN+rVV10 single point, 8 runs: from 5 s (9 atoms, 50 k-points, light settings) to 16 s (9 atoms, 4×4×4 k-mesh, spin-polarised) on 4 vCPUs, summing to 94 s.", "r²SCAN+rVV10 single point, 5 runs (18 atoms, spin-polarised, light settings): from 5 s (49 k-points) to 12 s (64 k-points) on 16 vCPUs (AMD EPYC), summing to 42 s.", "r²SCAN+rVV10 relaxation, 3 runs (spin-polarised): from 8 s (9 atoms, 6×6×6 k-mesh, 2 steps) to 15 s (18 atoms, 108 k-points, 3 steps) on 16 vCPUs (AMD EPYC), summing to 32 s.", "r²SCAN+rVV10 single point with band energies, 3 runs (18 atoms, spin-polarised): from 8 s (18 k-points, bands at 12 k-points) to 29 s (108 k-points, bands at 107 k-points) on 16 vCPUs (AMD EPYC), summing to 57 s.", "r²SCAN+rVV10+SOC single point with band energies, 2 runs (18 atoms, 18 k-points): 20 s (bands at 12 k-points) and 23 s (with a search for the band edges over many further k-points) on 16 vCPUs (AMD EPYC).", "Together these used 53 vCPU-minutes."]}}